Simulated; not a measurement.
{"formula": "Cd2TeSe", "space_group": "I-42d", "property": "point defect", "of": {"defect": "Se vacancy"}, "method": {"name": "DD-RSH-CAM supercell at one k-point, with the atoms held where r²SCAN+rVV10 left them after a search in PBEsol, and corrected for its size", "program": "VASP 6.6.1, with our DFT code for the band gap and the permittivities, and pydefect 0.10.1 for the correction", "known_error": "Seven anion vacancies' levels were 0.2 eV from measured ones on average."}, "notes": ["Charges from +2 to 0 were calculated, in a supercell of 48 atoms whose images lie 11.8 Å apart. There, at one mean-value k-point, away from Γ, VASP relaxed seven defect structures with PBEsol, and then, with r²SCAN+rVV10, the best at each charge that the defect held. A relaxation stops, often at its first step in the second functional, once it is predicted to gain under 4 meV more in the first or 8 meV in the second, and that gain is counted. One that runs out of steps may have up to 50 meV left. The size correction (after Kumagai and Oba) uses a static permittivity of 10.3.", "The remaining notes are on the crystal's structure and ground state.", "Without spin–orbit coupling, a narrow gap in r²SCAN+rVV10 of a compound of Sb, Te, Hg or Tl can be too wide as well as too narrow.", "With spin–orbit coupling a gap in r²SCAN+rVV10 is usually too narrow, so it needn't be nearer the real one than the gap without."], "caution": "Some of these results are doubtful; see the notes after them.", "structure": {"cell": {"a": 6.308, "c": 12.609}, "sites": [["Cd", "8d", 0.2721, 0.25, 0.125], ["Te", "4a", 0, 0, 0], ["Se", "4b", 0, 0, 0.5]], "relaxed_in": "r²SCAN+rVV10", "starting_structure": "a calculated one from the Alexandria database"}, "values": {"host_band_gap_eV": 1.88, "stable_charges": [2, 0], "further_charges_may_be_stable": true, "transition_levels": [{"charges": "+2/0", "above_valence_band_eV": 1.21, "below_conduction_band_eV": 0.67}]}, "ground_state": {"method": "r²SCAN+rVV10", "program": "our DFT code", "energy_above_hull_meV_per_atom": 7, "magnetic_order": "none"}, "notes_on_the_results": {"notes": ["VASP then ran DD-RSH-CAM on three of the defect's structures and on the perfect cell, with the atoms held. Those are the states that were stable in r²SCAN or might become so, and the hybrid hasn't tested any other charge. The valence-band top is the perfect cell's highest level, moved by r²SCAN's step from its k-point to the true top, and the gap of 1.9 eV is DD-RSH-CAM's by our DFT code. These values leave out spin–orbit coupling, which narrows the ground state's gap by 0.19 eV. DD-RSH-CAM's share of exact exchange falls from 100% at short range to 14% at long range, which is the inverse of the crystal's electronic permittivity, and is half way between at 0.4 Å.", "As the Fermi level rises through the gap, the defect's charge goes from +2 to 0. (+2/0) lies 1.21 eV above the valence-band top and 0.67 eV below the conduction-band bottom. It takes more than one electron at once (negative U), and there the charge +1 lies 0.41 eV higher. No negative state was found to be stable in the gap.", "Counting from the valence-band top, the study from r²SCAN+rVV10's energies, in HSE06's gap of 1.5 eV, has (+2/0) at 0.79 eV. That puts (+2/0) 0.67 eV below HSE06's conduction-band bottom.", "At a charge of +2, its 4 nearest Cd (at first 2.65 Å away) move about 0.7 Å outwards. At a charge of 0, its 4 nearest Cd (at first 2.65 Å away) move by up to 0.5 Å outwards and 0.7 Å inwards.", "No run was made at a negative charge, since the search stops where PBEsol shows no level of the defect's own for more electrons, so such a state isn't ruled out."]}, "run_times": {"this_property": ["Our DFT code, r²SCAN DFPT permittivity and Born charges with their ground state (8 atoms, 5×5×5 k-mesh, 7×7×7 k-mesh for the density and further k-points of its own for the field's response): 1.8 min on 16 vCPUs (AMD EPYC).", "Our DFT code, RPA@r²SCAN dielectric matrix at one q-point with its ground state (8 atoms, 4 k-points, 1,046 empty bands, 150 eV screening cutoff): 41 s on 16 vCPUs (Intel Xeon).", "Our DFT code, DD-RSH-CAM single point (8 atoms, 75 k-points): 79 s on 16 vCPUs (Intel Xeon).", "Our DFT code, r²SCAN single point, 2 runs (8 atoms): 8 s (36 k-points) and 12 s (147 k-points) on 4 vCPUs (AMD EPYC).", "Our DFT code, r²SCAN single point with band energies, 3 runs (8 atoms): from 8 s (75 k-points, bands at 4 k-points) to 13 s (36 k-points, bands at 39 k-points) on 4 vCPUs (AMD EPYC), summing to 30 s.", "Our DFT code, HSE06 single point (8 atoms, 75 k-points): 37 s on 16 vCPUs (AMD EPYC).", "Our DFT code, r²SCAN DFPT Γ-point phonons, permittivity and Born charges with their ground state (8 atoms, 5×5×5 k-mesh, 7×7×7 k-mesh for the density and further k-points of its own for the field's response): 2.1 min on 16 vCPUs (AMD EPYC).", "pydefect, finite-size charge corrections, 8 runs: 1 to 2 s each on 4 vCPUs (AMD EPYC), summing to 14 s.", "Its runs, timed or not, include those on the perfect crystal, and the semilocal search for the defect's structures."]}}